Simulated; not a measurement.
{"formula": "BaTiO3", "space_group": "P4mm", "property": "the gap and the moments in a hybrid functional", "method": {"name": "a hybrid functional, starting from the crystal as relaxed in r²SCAN", "program": "dft", "settings": {"hybrid": "PBE0"}, "run_in": "PBE0", "as_run": ["The DFT code calculated the crystal as relaxed in r²SCAN, with no atom moved, in PBE0, which has 25% exact exchange at every range, with the rest of exchange and correlation from PBE."], "in_general": "Bands and any moments are made self-consistent in the hybrid from the ground state's magnetic order, with atoms held and without spin–orbit coupling. The less a crystal screens, the more exact exchange it needs. In our tests against 125 nonmagnetic solids' measured gaps, HSE06 was mostly nearer where PBE0 gave under 5 eV, which averaged 0.5 too wide. PBE0 was nearer above. Beyond 6.5 eV both fell short. The DFT code gives the levels and the moments, and our own scripts find the band edges among them."}, "notes": ["The DFT code calculated the crystal as relaxed in r²SCAN, with no atom moved, in PBE0, which has 25% exact exchange at every range, with the rest of exchange and correlation from PBE."], "values": {"band_gap_by_PBE0_in_eV": 4.06}, "structure": {"cell": {"a": 3.972, "c": 4.113}, "sites": [["Ba", "1a", 0, 0, 0], ["Ti", "1b", 0.5, 0.5, 0.4819], ["O", "1b", 0.5, 0.5, 0.0391], ["O", "2c", 0.5, 0, 0.5221]], "relaxed_in": "r²SCAN", "starting_structure": "a measured one from the Crystallography Open Database"}, "notes_on_the_results": {"notes": ["Band gap (PBE0): 4.06 eV, indirect, from A to Γ. The least direct gap is 4.50 eV, at Γ. r²SCAN's own gap is 2.23 eV, and its least direct gap is 2.70 eV."]}, "run_times": {"this_calculation": ["PBE0 single point (5 atoms, 128 k-points): 5 s on 16 vCPUs (AMD EPYC)."]}}